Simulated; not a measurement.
{"formula": "Pd2ZrIn", "space_group": "Fm-3m", "property": "surface energy and work function", "of": {"face": "(1 1 0)", "termination": "Pd2ZrIn, with Pd2ZrIn at 2.33 Å beneath it as cut"}, "method": {"name": "r²SCAN on a slab", "program": "dft", "known_error": "In our r²SCAN tests, work functions were 0.2 eV too low on average and up to 0.7 (37 faces of 16 crystals), and five elements' mean surface energies within 21% of measurement; compounds' are untested."}, "notes": ["The surface stress is rough: in our test on one face of a metal, it went from 0.8 to 1.9 N/m with the mesh and the thickness.", "The cut breaks 13.1 Pd–In (2.85 Å), 13.1 Pd–Pd (3.29 Å), 13.1 Pd–Zr (2.85 Å) and 13.1 Zr–In (3.29 Å) bonds per nm², for the two new faces together.", "The slab is bare and stoichiometric. A learned potential (PET-OMat) chose its cut and starting positions, from which r²SCAN relaxed it. A reconstruction may have been missed, and no other thickness was tried."], "structure": {"cell": {"a": 6.581}, "sites": [["Pd", "8c", 0.25, 0.25, 0.25], ["Zr", "4a", 0, 0, 0], ["In", "4b", 0.5, 0.5, 0.5]], "relaxed_in": "r²SCAN", "starting_structure": "a calculated one from the Materials Cloud three-dimensional crystals database, as copied in the data set Massive Atomic Diversity", "slab": {"atoms": 28, "thickness_A": 16.3, "surface_cell": {"a": 4.65, "b": 6.58, "gamma": 90.0}}}, "values": {"surface_energy_J_per_m2": 1.43, "work_function_eV": 4.03, "tensile_surface_stress_averaged_over_directions_N_per_m": 2.3, "outer_atoms_move_out_from_slab_middle_A": {"Pd": -0.13, "Zr": -0.03, "In": 0.07}}, "ground_state": {"method": "r²SCAN", "program": "dft", "energy_above_hull_meV_per_atom": 0, "magnetic_order": "none"}, "run_times": {"this_property": ["The learned potential PET-OMat, first guess at the structure, which DFT may not use (4 atoms): 12 s on 4 vCPUs (AMD EPYC).", "The learned potential PET-OMat, screening and relaxations of candidate slabs, 3 runs (at most 112 atoms): from 26 s (1 face) to 61 s (8 faces) on 16 vCPUs, summing to 1.9 min.", "r²SCAN relaxation in a fixed cell, 5 runs (cell with vacuum): from 16 s (20 atoms, 64 k-points, 4 steps) to 70 s (28 atoms, 48 k-points, 5 steps) on 16 vCPUs (AMD EPYC), summing to 2.9 min.", "r²SCAN single point, 6 runs: from 19 s (16 atoms, 144 k-points, cell with vacuum) to 44 s (32 atoms, 84 k-points, cell with vacuum) on 16 vCPUs (AMD EPYC), summing to 3.2 min.", "r²SCAN single point, 3 runs (4 atoms): from 39 s (2,880 k-points) to 86 s (3,024 k-points) on 4 vCPUs (AMD EPYC), summing to 2.8 min.", "Together these used 2.3 vCPU-hours.", "These runs were for 5 cuts of its faces together."]}}